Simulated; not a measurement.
{"title": "Selective deposition: binding and first reactions of PCl₃ [phosphorus trichloride] on Si₀.₅Ge₀.₅(100)-(2×1), with one Cl on each dimer atom", "notation": "A star marks what is bound to the surface.", "series": [{"series": "Selective deposition: PCl₃ [phosphorus trichloride] on each surface", "what_changes": "the surface"}, {"series": "Selective deposition: each precursor on Si₀.₅Ge₀.₅(100)-(2×1), with one Cl on each dimer atom", "what_changes": "the precursor"}], "method": {"slab": "The slab was cut from the bulk crystal, with 7 atomic layers and an H-capped back. The lowest 2 layers and their H are held. For this record DFT relaxed all but the 32 held atoms of the slab's 80 (Ge₂₈Si₂₈H₁₆Cl₈), in a periodic cell of 11.07 by 11.07 Å at 90° (1.22 nm²) that is 30 Å high.", "dft": "Plane-wave PAW DFT, with a cutoff of 510 eV (around which the plane waves fade out), a 2×2 mesh of k-points shifted from Γ by 0.5 and 0.5 of a step, Gaussian smearing of 0.01 eV and a dipole correction. Each gas is one molecule in a box, at the same cutoff. Structures were converged on r²SCAN+rVV10's own forces, to 0.03 eV/Å unless a doubt says otherwise, by our optimiser, in which a learned potential only chooses the next point. Each energy is then a single point with a search for lower electronic states, magnetic ones included. The values in HSE06-D3(BJ), optB88-vdW, rev-vdW-DF2 and ωB97M-V are such single points on r²SCAN+rVV10's structures, and not those methods' own minima or saddles. ωB97M-V was run only where r²SCAN+rVV10 gives the slab a gap of over 1.2 eV in all the states concerned.", "search_for_poses": "Poses of the whole molecule were proposed by the learned potential PET-MAD-S 1.6.0 and another learned potential, from 208 starts and by brief heating. DFT relaxed 6 of the lowest. The bound state is the lowest that stayed whole, of those and of the reactions' own starts, and a lower one may exist.", "search_for_reactions": "The sorts of reaction were chosen by rule, from the molecule's groups and the face's sites. Each was searched with the potential PET-MAD (PET-MAD-S 1.6, learned from r²SCAN without spin), with D3(BJ) added, from many docked starts at a few sites of each kind and from the lowest poses, by climbing from half-made bonds and by driving them. A second search with a learned potential proposed further paths. DFT followed the likeliest paths of the likeliest sorts, going by their tops and by how firmly their products are held. A product is its own path's, and a lower one may lie at another site. A saddle has a negative curvature in DFT, and was followed down on both sides. No barrier was searched for between the gas, the bound state and a path's own start. A lower path, or another reaction altogether, may exist.", "warnings": "The optimiser's points go through the program's interface for dynamics, which can warn of a trajectory's energy whenever the search jumps to an unrelated structure. A real change of electronic state at a given structure shows against its single point, and is then listed as a doubt.", "states": "All of these are r²SCAN+rVV10's, unless a key names another method. An atom's number is its place in the cell, and a bonded neighbour is any atom within about 1.3 times the sum of the covalent radii, which at a saddle can be a mere contact. Energies count from the surface before the step, with any arriving gas far away. An imaginary wavenumber is from DFT's curvature along a direction that the optimiser's model gave, so its size is a lower limit. Bader's charges are left out where their basins were doubtful, and on a slab with covalent bonds between like atoms, where their signs can mislead. Löwdin's are on another scale, and are too positive by the electrons that their orbitals miss, as their mean shows. A slab's gap and edges are those of the whole thin slab at its k-points, surface states and underside included, so they aren't the material's own. Those points omit Γ, so they can overstate even the slab's gap, and serve only to compare states. Where a molecule has no bound empty level, its LUMO is a state of its box. The dipole is the whole cell's, and is positive where its positive end is on top. Lists of vibrations hold the other atoms still, and so can give a smaller imaginary one. Positions are those of the molecule and the atoms that hold it, with the vacuum along +z."}, "known_errors": ["This method's transition states missed our check against measurements: r²SCAN+rVV10 put 18 of 19, mostly of small molecules on silicon and metals, lower against the gas than experiments do, and was off by 0.38 eV on average (76% of their mean size, or 3.7 decades in a rate at 250 °C), and rev-vdW-DF2 by 0.30 eV (59%). A second check judged r²SCAN+rVV10's mean errors by pass marks that we fixed beforehand. Its measurements are mostly of small molecules, and its desorptions mostly of weakly bound ones, near 200 K. The 55 free-energy barriers to desorption from metals were 22% off, mostly too high, which passes, but is no better than guessing one value for all (rev-vdW-DF2 was 30% off, mostly too low, and misses). Without Au and Ag r²SCAN+rVV10's error is 32%, which would miss. The 31 on bare oxides and graphite were 18% off, which passes (rev-vdW-DF2 was 29% off, and misses). The 20 prefactors of desorption were 1.5 decades off, mostly too high, which only just passes, but is no better than guessing one value for all. The 16 free-energy barriers to a first reaction on metals were 26% off, mostly too low, which misses (rev-vdW-DF2 was 26% off, mostly too low, and misses). The 14 free-energy barriers to a layer's decomposition on metals were 51% off, mostly too high, which misses, and is no better than guessing one value for all (rev-vdW-DF2 was 50% off, and misses). The worst was four times too high, in a perfect layer that left its fragments no free site, and 3 more layers gave no value. The 10 chances that a precursor reacts at a collision were 4.2 decades off, too high in 8, which misses, and is no better than guessing one value for all (rev-vdW-DF2 was 4.0 decades off, too high in 8, and misses). About half of those references are our estimates from the dose that saturates a face, whereas the calculation is for its best site. The 12 chances that H₂ or CH₄ reacts at a collision with a metal were 1.6 decades off, too high in 12, which passes (rev-vdW-DF2 was 1.0 decades off, too high in 10, and passes). The 43 full layers' densities were 27% off, which misses. On metals the outcome was right for 42 of 43 molecules that react on heating, and 18 of 27 that leave whole, which misses. Another 5 of its slowest cases hadn't ended. No rate was checked for a precursor of Mo, Ru or Hf, on a native oxide, or for any precursor on a layer.", "In r²SCAN+rVV10, 39 bound states moved by 0.02 eV on average (1% of the binding), and by 0.2 eV at most. The tops of 34 fastest reactions moved by 0.11 eV (11% of the barrier): four were lower by 0.1 to 0.5 eV, and three were higher, the worst by 0.8 and 1.2 eV. Once a slower reaction's top fell by 0.5 eV, which made it the fastest. Both searches share their potentials and their rules for sites, so they can miss the same path.", "Outside the rates, energies are electronic ones, extrapolated to no smearing, with no zero-point, thermal or entropy terms and no spin–orbit coupling. They hold for this slab and coverage, and the slab's size wasn't varied for this case.", "The face is one ideal slab, without steps, defects or impurities other than any that its description names, and it carries one such molecule in each cell.", "These are calculated steps on ideal slabs, and no forecast of whether or where a film grows, even where the methods agree. A rule that we built on such steps called 22 of 50 published cases of selective deposition rightly (44%), where always saying “no selectivity” gets 25."], "doubts": ["The alloy is one random arrangement, with each layer half Ge and every dimer Si–Ge, whereas Ge gathers at a real face."], "binding": {"value": {"quantity": "adsorption energy, which is negative where it binds. With its sign turned it's the barrier to desorption, if none lies in the way of adsorption", "eV": {"r²SCAN+rVV10": -0.31, "HSE06-D3(BJ)": -0.38, "optB88-vdW": -0.4, "rev-vdW-DF2": -0.28, "ωB97M-V": -0.35}, "agreement": "The slab's 5 methods with dispersion agree on the sign, and span 0.12 eV, or 39% of r²SCAN+rVV10's value."}, "relaxed_poses_above_the_lowest_in_r²SCAN+rVV10_eV": "0.00, 0.00, 0.00, 0.00, 0.01, 0.01. These are the relaxations' own energies, before any search for a lower magnetic state.", "held_by": "no bond or hydrogen bond, going by distances", "shortest_distances_Å": {"its P to the face's Cl": 3.46}, "states": {"the surface alone": {"bonded_neighbours_Å": {"Cl73": "Si49 2.05", "Cl80": "Ge56 2.16"}, "loewdin_charges_e": {"Cl73": -0.17, "Cl80": -0.22, "mean of all atoms": 0.04}, "gap_eV": {"r²SCAN+rVV10": 1.48, "HSE06-D3(BJ)": 1.89}, "band_edges_from_the_vacuum_eV": {"r²SCAN+rVV10": {"highest_filled": -6.31, "lowest_empty": -4.83}, "HSE06-D3(BJ)": {"highest_filled": -6.61, "lowest_empty": -4.71}}, "dipole_e_Å": -0.9}, "the free molecule": {"bonded_neighbours_Å": {"P81": "Cl83 2.06, Cl84 2.06, Cl82 2.06", "Cl82": "P81 2.06"}, "loewdin_charges_e": {"P81": 0.76, "Cl82": -0.16, "mean of all atoms": 0.07}, "homo_lumo_gap_eV": {"r²SCAN+rVV10": 5.21, "HSE06-D3(BJ)": 6.04}}, "the bound molecule": {"bonded_neighbours_Å": {"Cl73": "Si49 2.05", "Cl80": "Ge56 2.17", "P81": "Cl84 2.06, Cl82 2.06, Cl83 2.06", "Cl82": "P81 2.06"}, "loewdin_charges_e": {"Cl73": -0.17, "Cl80": -0.21, "P81": 0.74, "Cl82": -0.16, "mean of all atoms": 0.04}, "gap_eV": {"r²SCAN+rVV10": 1.48, "HSE06-D3(BJ)": 1.89}, "dipole_e_Å": -1.05}}, "vibrations": {"method": "r²SCAN+rVV10, harmonic, with imaginary wavenumbers written as negative", "moving_atoms": "Cl3P", "zero_point_energy_less_the_reactants_eV": 0.01, "wavenumbers_per_cm": [497, 480, 476, 254, 186, 183, 58, 54, 38, 27, 22, 10]}, "positions_Å": "Si49 6.04 5.10 15.12; Ge56 3.26 2.18 15.11; Cl73 5.56 5.65 17.03; Cl80 2.64 2.69 17.12; P81 5.25 2.89 19.39; Cl82 4.38 1.26 20.31; Cl83 4.04 4.40 20.09; Cl84 6.90 3.15 20.59"}, "reactions": [{"sort": "scission of its P–Cl bond", "equation": "PCl₃ → PCl₂* + Cl*, opening one of the face's Si–Ge bonds", "reacting_bonds": {"where_the_path's_search_began": "with the molecule's P brought to a Ge atom bonded to one Cl and three Si, and its Cl to a Si atom bonded to one Cl and three Ge, across the bond between those", "bonds_to_form": ["P81–Ge50", "Cl82–Si53"], "bonds_to_break": ["P81–Cl82", "Ge50–Si53"]}, "outcome": "One saddle was found on the path.", "values": [{"quantity": "barrier, from the bound molecule to the highest saddle", "eV": {"r²SCAN+rVV10": 2.06, "HSE06-D3(BJ)": 2.15, "optB88-vdW": 1.81, "rev-vdW-DF2": 1.81}, "agreement": "The slab's 4 methods with dispersion span 0.34 eV, or 17% of r²SCAN+rVV10's value."}, {"quantity": "energy of the highest saddle, from the reactants apart", "eV": {"r²SCAN+rVV10": 1.75, "HSE06-D3(BJ)": 1.76, "optB88-vdW": 1.41, "rev-vdW-DF2": 1.53}, "agreement": "The slab's 4 methods with dispersion agree on the sign, and span 0.35 eV, or 20% of r²SCAN+rVV10's value."}, {"quantity": "reaction energy with all the products on the surface, from the reactants apart", "eV": {"r²SCAN+rVV10": 0.69, "HSE06-D3(BJ)": 0.63, "optB88-vdW": 0.49, "rev-vdW-DF2": 0.65}, "agreement": "The slab's 4 methods with dispersion agree on the sign, and span 0.20 eV, or 29% of r²SCAN+rVV10's value."}], "states": [{"state": "the path's start", "is": "a minimum", "energy_eV": -0.23, "lengths_Å": {"P81–Ge50": 5.4, "Cl82–Si53": 5.17, "P81–Cl82": 2.06, "Ge50–Si53": 2.46}, "bonded_neighbours_Å": {"Ge50": "Cl74 2.17, Si47 2.40, Si42 2.41, Si53 2.46", "Si53": "Cl77 2.04, Ge46 2.38, Ge45 2.39, Ge50 2.46", "P81": "Cl82 2.06, Cl83 2.06, Cl84 2.06", "Cl82": "P81 2.06"}, "loewdin_charges_e": {"Ge50": 0.24, "Si53": 0.45, "P81": 0.74, "Cl82": -0.15, "mean of all atoms": 0.04}, "gap_eV": {"r²SCAN+rVV10": 1.48, "HSE06-D3(BJ)": 1.89}, "dipole_e_Å": -1.0}, {"state": "the saddle", "is": "a saddle", "energy_eV": 1.75, "lengths_Å": {"P81–Ge50": 2.87, "Cl82–Si53": 2.14, "P81–Cl82": 2.66, "Ge50–Si53": 3.13}, "angles_deg": {"Cl82–P81–Ge50": 80, "Si53–Ge50–P81": 84, "P81–Cl82–Si53": 113, "Ge50–Si53–Cl82": 82}, "imaginary_wavenumber_per_cm": 135, "bonded_neighbours_Å": {"Ge50": "Cl74 2.25, Si47 2.41, Si42 2.41, P81 2.87", "Si53": "Cl77 2.08, Cl82 2.14, Ge46 2.40, Ge45 2.40", "P81": "Cl84 2.02, Cl83 2.06, Cl82 2.66, Ge50 2.87", "Cl82": "Si53 2.14, P81 2.66"}, "loewdin_charges_e": {"Ge50": 0.03, "Si53": 0.61, "P81": 0.7, "Cl82": -0.12, "mean of all atoms": 0.04}, "gap_eV": {"r²SCAN+rVV10": 0.91, "HSE06-D3(BJ)": 1.33}, "dipole_e_Å": -0.57}, {"state": "the path's end", "is": "a minimum", "energy_eV": 0.69, "lengths_Å": {"P81–Ge50": 2.46, "Cl82–Si53": 2.07, "P81–Cl82": 3.39, "Ge50–Si53": 3.98}, "bonded_neighbours_Å": {"Ge50": "Cl74 2.29, Si47 2.44, Si42 2.52, P81 2.46", "Si53": "Cl77 2.03, Cl82 2.07, Ge46 2.35, Ge45 2.39", "P81": "Cl84 2.05, Cl83 2.05, Ge50 2.46", "Cl82": "Si53 2.07"}, "loewdin_charges_e": {"Ge50": 0.27, "Si53": 0.68, "P81": 0.54, "Cl82": -0.14, "mean of all atoms": 0.04}, "gap_eV": {"r²SCAN+rVV10": 1.48, "HSE06-D3(BJ)": 1.89}, "dipole_e_Å": -0.75}], "vibrations_at_its_top": {"method": "r²SCAN+rVV10, harmonic, with imaginary wavenumbers written as negative", "moving_atoms": "Cl5GePSi", "zero_point_energy_less_the_reactants_eV": 0.0, "wavenumbers_per_cm": [520, 494, 454, 438, 366, 355, 270, 226, 212, 186, 169, 163, 144, 129, 122, 104, 88, 75, 73, 58, 47, 46, 38, -135]}, "positions_Å": {"the saddle": "Si42 6.98 6.85 13.78; Ge45 9.59 4.24 13.86; Ge46 12.33 7.04 13.93; Si47 9.76 9.63 13.86; Ge50 8.71 7.87 15.12; Si53 10.92 5.65 15.28; Cl74 7.32 9.26 16.20; Cl77 12.39 4.25 15.72; P81 8.37 7.28 17.91; Cl82 10.55 5.84 17.38; Cl83 8.15 6.06 19.55; Cl84 9.56 8.71 18.68", "the path's end": "Si42 6.90 6.96 13.95; Ge45 9.59 4.26 13.88; Ge46 12.49 6.93 13.79; Si47 9.81 9.58 13.97; Ge50 8.31 8.39 15.48; Si53 11.12 5.59 15.14; Cl74 7.90 10.55 16.11; Cl77 12.09 4.19 16.26; P81 7.59 7.99 17.80; Cl82 10.58 6.96 16.59; Cl83 8.02 6.04 18.25; Cl84 9.07 8.93 18.85"}}], "rates": {"about": "Rates are by transition-state theory, from each named method's energies on r²SCAN+rVV10's structures, with a value for each temperature. The spread is the range of the methods' logarithms. rev-vdW-DF2 and optB88-vdW are close kin, so their agreement shows little. Gases are ideal, with their translation, rigid rotation, symmetry number and spin. Calculated vibrations are r²SCAN+rVV10's harmonic ones, of the whole molecule and of the surface's light atoms that it engages. A small imaginary one counts as real, and any under 50 cm⁻¹ is raised to that. Every site is taken to cover 0.2 nm², to match the calculated one, to ignore its neighbours and to trap each molecule that strikes it while it's empty. Desorption follows from that by detailed balance. “At once” marks a constant over kT/h, about 10¹³ s⁻¹, where this theory fails and no spread is given. A reaction's rate is how fast an unreacted site is converted for good, if that were its only reaction. A product can fall back until its by-product leaves, or until a further step uses it up, which is assumed to take a second. Only the time that a site spends unreacted is counted, so a rate can exceed that step's. The rate includes the wait for a molecule, so it can't exceed the collisions, and methods that all reach that limit may still differ on the barrier. Tunnelling, other conformers and a weakly bound molecule's free gliding are left out, so the spread isn't the whole error. These are single steps on an ideal face, and not rates of growth.", "celsius": [150, 250, 350, 450], "gas_pressure_Pa": 10, "log10_collisions_with_a_site_per_second": [4.3, 4.3, 4.3, 4.2], "the_whole_molecule": {"vibrations": "calculated", "entropy_of_adsorption_J_per_mol_K_at_250_C_and_1_bar": -149, "desorption": {"log10_rate_constant_per_second": {"r²SCAN+rVV10": ["at once", "at once", "at once", "at once"], "rev-vdW-DF2": ["at once", "at once", "at once", "at once"], "optB88-vdW": [12.5, "at once", "at once", "at once"], "HSE06-D3(BJ)": [12.6, "at once", "at once", "at once"], "ωB97M-V": ["at once", "at once", "at once", "at once"]}}, "log10_share_of_sites_taken_if_it_did_not_react": {"r²SCAN+rVV10": [-9.2, -9.7, -10.0, -10.3], "rev-vdW-DF2": [-9.5, -10.0, -10.3, -10.4], "optB88-vdW": [-8.1, -8.8, -9.3, -9.6], "HSE06-D3(BJ)": [-8.3, -9.0, -9.4, -9.7], "ωB97M-V": [-8.7, -9.3, -9.7, -9.9], "spread": [1.4, 1.2, 1.0, 0.8]}}, "reactions": [{"equation": "PCl₃ → PCl₂* + Cl*, opening one of the face's Si–Ge bonds", "note": "By r²SCAN+rVV10 at 150 °C its product mostly falls back, so its rate rests on the assumed further step, and would be higher if that is quicker.", "vibrations": "calculated", "over_its_transition_state_from_the_bound_molecule": {"log10_prefactor_per_second_at_250_C": 12.1, "arrhenius_activation_energy_eV_at_250_C": {"r²SCAN+rVV10": 2.05, "rev-vdW-DF2": 1.81, "optB88-vdW": 1.8, "HSE06-D3(BJ)": 2.14}, "log10_rate_constant_per_second": {"r²SCAN+rVV10": [-12.4, -7.7, -4.6, -2.3], "rev-vdW-DF2": [-9.5, -5.3, -2.6, -0.5], "optB88-vdW": [-9.4, -5.3, -2.5, -0.5], "HSE06-D3(BJ)": [-13.4, -8.6, -5.3, -2.9], "spread": [4.0, 3.3, 2.8, 2.4]}}, "log10_reverse_rate_constant_per_second": {"r²SCAN+rVV10": [0.7, 3.1, 4.7, 5.9], "rev-vdW-DF2": [2.9, 4.9, 6.2, 7.2], "optB88-vdW": [2.5, 4.5, 5.9, 6.9], "HSE06-D3(BJ)": [-0.1, 2.4, 4.2, 5.4], "spread": [3.0, 2.5, 2.0, 1.8]}, "log10_rate_of_first_reaching_its_product_per_site_per_second": {"r²SCAN+rVV10": [-21.6, -17.5, -14.6, -12.5], "rev-vdW-DF2": [-19.0, -15.3, -12.8, -11.0], "optB88-vdW": [-17.5, -14.1, -11.8, -10.1], "HSE06-D3(BJ)": [-21.7, -17.6, -14.7, -12.6], "spread": [4.2, 3.5, 2.9, 2.5]}, "log10_rate_per_site_per_second": {"r²SCAN+rVV10": [-22.4, -20.6, -19.3, -18.4], "rev-vdW-DF2": [-21.9, -20.2, -19.0, -18.2], "optB88-vdW": [-20.0, -18.6, -17.7, -17.1], "HSE06-D3(BJ)": [-22.0, -20.0, -18.9, -18.0], "spread": [2.4, 2.0, 1.6, 1.3]}}]}, "run_times": ["placing of the adsorbate's starts, by geometry alone: 2 s on 4 vCPUs (AMD EPYC).", "relaxations with a learned potential, and not DFT, 2 runs (84 atoms): 1 to 22 s each on one shared H100.", "anneals by molecular dynamics, and relaxations with a learned potential, and not DFT, 2 runs (84 atoms): 39 to 40 s each on one shared H100.", "search for poses with the learned potential PET-MAD-S 1.6.0 and D3 (84 atoms): 938 s on 16 vCPUs (AMD EPYC).", "r²SCAN+rVV10 relaxation, with the learned potential PET-MAD choosing the steps, 9 runs (80 to 84 atoms): 61 to 189 s each on 16 vCPUs (AMD EPYC, Intel Xeon).", "r²SCAN+rVV10 single point, with a search for lower electronic states, 7 runs (80 to 84 atoms): 102 to 452 s each on 16 vCPUs (AMD EPYC, Intel Xeon).", "r²SCAN+rVV10 relaxation of a molecule in the DFT code, with the learned potential PET-MAD choosing the steps (4 atoms): 43 s on 8 vCPUs (Intel Xeon).", "r²SCAN+rVV10 single point of a molecule in the DFT code, with a search for lower electronic states (4 atoms): 17 s on 8 vCPUs (AMD EPYC).", "search for the step's paths with the learned potential PET-MAD and D3(BJ) (84 atoms): 3,155 s on 16 vCPUs (AMD EPYC).", "first guesses at the step's saddles with the learned potential PET-MAD and D3(BJ) (84 atoms): 289 s on 16 vCPUs (AMD EPYC).", "searches for saddles and their ends with a learned potential, and not DFT, 3 runs (84 atoms): 8 to 302 s each on one shared H100.", "turning groups about their bonds, with no energies: 2 s on 4 vCPUs (AMD EPYC).", "checks of the proposed structures with the learned potential PET-MAD and D3(BJ) (84 atoms): 71 s on 8 vCPUs (AMD EPYC).", "r²SCAN+rVV10 search for saddles and their ends in the DFT code, with the learned potential PET-MAD choosing the steps (84 atoms): 2,069 s on 32 vCPUs (Intel Xeon).", "rev-vdW-DF2 single point of a molecule in the DFT code, with a search for lower electronic states (4 atoms): 14 s on 8 vCPUs (AMD EPYC).", "optB88-vdW single point of a molecule in the DFT code, with a search for lower electronic states (4 atoms): 14 s on 8 vCPUs (AMD EPYC).", "HSE06-D3(BJ) single point of a molecule in the DFT code, with a search for lower electronic states (4 atoms): 15 s on 8 vCPUs (AMD EPYC).", "rev-vdW-DF2 single point, with a search for lower electronic states, 2 runs (80 to 84 atoms): 57 s each on 16 vCPUs (AMD EPYC).", "optB88-vdW single point, with a search for lower electronic states, 2 runs (80 to 84 atoms): 64 to 203 s each on 16 vCPUs (AMD EPYC, Intel Xeon).", "HSE06-D3(BJ) single point, with a search for lower electronic states, 2 runs (80 to 84 atoms): 371 to 575 s each on 16 vCPUs (AMD EPYC).", "rev-vdW-DF2 single points on 3 structures in the DFT code, with a search for lower electronic states (84 atoms): 236 s on 16 vCPUs (AMD EPYC).", "optB88-vdW single points on 3 structures in the DFT code, with a search for lower electronic states (84 atoms): 252 s on 16 vCPUs (AMD EPYC).", "HSE06-D3(BJ) single points on 3 structures in the DFT code, with a search for lower electronic states (84 atoms): 2,537 s on 16 vCPUs (Intel Xeon).", "r²SCAN+rVV10 force constants by finite differences in the DFT code, 5 runs (80 to 84 atoms): 133 to 1,766 s each on 16 vCPUs (AMD EPYC, Intel Xeon).", "r²SCAN+rVV10 force constants by finite differences in the DFT code (4 atoms): 127 s on 8 vCPUs (Intel Xeon).", "ωB97M-V single point, with a search for lower electronic states, 2 runs (80 to 84 atoms): 1,975 to 2,275 s each on 16 vCPUs (AMD EPYC).", "ωB97M-V single point of a molecule in the DFT code, with a search for lower electronic states (4 atoms): 38 s on 8 vCPUs (AMD EPYC)."]}